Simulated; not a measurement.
{"what": "the O 1s and Ge 2p XPS lines at a defect", "defect": "a dangling bond on O, backed by one Ge", "place": "5.0 Å into the amorphous GeO₂ from interface 2, Ge(001) under GeO₂", "stack": "GeO₂ on Ge(001)", "series": ["XPS lines: the dangling bonds of one stack, in a stack of GeO₂ on Ge(001)"], "model": "The clean cell has 193 atoms and is 11.4 × 11.4 Å in the plane. It repeats 18 Å of Ge and 11 Å of amorphous GeO₂, with no vacuum. In the plane the Ge has r²SCAN's lattice constant (a = 5.677 Å). The film is one small, fully bonded network of about 3.6 g/cm³, which stands in for the glass. The channel's atoms with one, two and three bonds to O number 4, 4 and 0 at interface 1, and 1, 4 and 3 at interface 2. The cell is one of 48 networks that were annealed by switching bonds under a model of springs, with six H atoms on chosen sorts of site. The learned potential PET-MAD relaxed the lowest, and r²SCAN chose among eight for a low energy, a clean gap, a small field in the channel and a usual density. The cell was aged until 47 anneals and pushes with PET-MAD proposed nothing that r²SCAN put 0.01 eV lower. r²SCAN then relaxed its atoms and its period. A real interface has many local structures, and this is only one.", "method": "XPS binding energies by ΔSCF in VASP 6.6.1, with plane waves to 420 eV and PAW potentials, in the screened hybrid HSE06, the meta-GGA r²SCAN and the GGA PBEsol, each self-consistent. A binding energy is the total energy with one core electron taken from one atom, less the ground state's, with the atoms held. The valence electrons relax about the hole. The hole is spherical and has no spin, and the other core electrons are frozen, so there are no multiplets, spin–orbit splittings, satellites or widths. The structures were relaxed beforehand in our DFT code's HSE06. The runs have the one k-point (¼, ¼, ¼). The electron leaves the cell, and the hole's periodic images are removed by this study's own solution of Komsa and Pasquarello's model, with the layers' calculated optical permittivities. That leaves a lone hole at its nearest interface, with the thick layer on each side going on for ever, and with any layer of under 8.5 Å between them as it is. No layer has free carriers. The defect has the lowest form that a search found near its site, from starts that were built by rule or proposed by learned potentials. It's named as it was built, and its bonds show what it became. Only a few of the added and near atoms have a hole. Most near ones were picked for a bond to an added atom or for the largest change of their potential in our DFT code, so they aren't typical. Each charge has the spin that a search for lower electronic states found in our DFT code, and keeps it with the hole. Of the charges that stayed at the defect, those given are up to three that HSE06 has lowest as the Fermi level crosses the gap of Ge, with the one at its top, and the neutral one of a bare O vacancy. None under −4 was tried, and those over +4 only for some impurities and added protons. The defect's own images are removed by that model too, with static permittivities, and its cell is lined up with the clean stack at the far atoms. The PAW files are Ge_d_GW, H and O. VASP's warning from BRMIX comes once, as a charged cell's run starts from neutral atoms' densities, and is harmless there. Where mixing didn't settle, a run went on by direct minimisation, and any error from FEXCP is that first try's.", "known_errors": "Against measurements, this study's HSE06 values (r²SCAN's at metals) were off on average by 0.32 eV (28.4%) in 55 shifts of atoms at interfaces or defects (with the right sign in 50 of the 51 of 0.3 eV or more), 0.33 eV (12.1%) in 16 shifts between layers (with the right sign in 16 of the 16 of 0.3 eV or more) and 0.42 eV (42% of a typical shift of 1 eV) in 38 lines counted from another element's or from a metal's Fermi level. Our marks are 25% with nine right signs in ten for each of the first two groups, and 0.5 eV for the third. By those, the first misses. Without GeO₂'s values, whose miss led us to change Ge's PAW file, the first group was 0.29 eV (26.6%) off, and the first misses. 49 more measured values have no calculated one. A measured peak's assignment to a bonding is itself often inferred, and some were measured on another shell, as Ga's and Ge's 3d. Of the shifts in the first two groups, O's 12 were 0.50 eV (32.1%) off; Ge's 5 were 0.70 eV (39%) off, too small. As a test of the frozen core, HSE06's shifts between gas molecules were set against all-electron ΔSCF in PySCF: O 1s was, on average over 15 shifts, 0.02 eV (1%) off; Ge 2p was, on average over 4 shifts, 0.04 eV (1%) too large. In r²SCAN, a cell of twice the area moved six shifts in three clean stacks by up to 0.04 eV (4% of a shift of 1 eV), and a 4 × 4 mesh of k-points by up to 0.01. A shift between two layers includes this model's interface dipole. Its error can only be judged from the band offsets, which have the functional's own error too. In our DFT code's HSE06 its barrier for holes from Ge into amorphous GeO₂, as a mean over its interfaces, is 0.64 eV (16%) under the median of 3 laboratories' measurements, which span 0.9 eV. Over this study's defects the size checks average 0.02, 0.03 and 0.07 eV at charges 0, ±1 and ±2 (about 9, 3 and 6% of the initial-state changes), though far-reaching forms have none. At ±3 and ±4, where few have one, the correction for the defect's images averages 0.4 eV (25%). No higher charge has one, so those are the least sure. ", "notes": ["A hole and its periodic images can pull an empty level under the filled ones, and the lowest state then has electrons in that level, which sudden photoemission need not put there. Where that happened or was likely, or the run didn't settle, the value is instead that of the state which direct minimisation reaches from the ground state's orbitals, with no empty bands, of which VASP warns. That is so in HSE06 and r²SCAN for Ge125 in the clean stack, and in PBEsol for Ge124 in the clean stack, O166 in the clean stack and Ge107 in the clean stack.", "No value is given where the hole pulls an empty level under the filled ones, and draws electrons into it, which sudden photoemission need not do. That is so in PBEsol for Ge125 in the clean stack."], "conventions": "A shift is positive where the binding energy is higher, and counts from a layer's mean line in the clean stack: O 1s from that of the amorphous GeO₂ and Ge 2p from that of the Ge. A mean line is that of the layer's regular inner atoms, with their mean initial state and the mean screening of up to three of them. A shift's initial-state part is that of the core's Kohn–Sham level in the ground state, and its final-state part is the rest, which comes from how the hole is screened. Each binding energy is calculated as a difference from the same line in a gas, and put on an absolute scale by the measured O 1s at 539.9 eV in H₂O (as given in Huang, J. Chem. Theory Comput., 20, 7990, 2024). A shift uses no measured value. The valence edge of Ge is its bulk's, at the layer's middle in the clean stack, in each functional's own bands, and a crystal's includes spin–orbit coupling. Its distance from this cell's last filled level is our DFT code's, with r²SCAN's for PBEsol. A measurement from the Fermi level is higher by that level's height over the edge. An IAO charge is an atom's charge in our DFT code's intrinsic atomic orbitals, in HSE06, without the hole. Atoms keep their numbers in the clean stack. A depth counts from the plane that divides two layers, which an interface's own atoms can lie on either side of. Both interfaces are Ge(001) under GeO₂. Added atoms follow the last. A change is an atom's binding energy with the defect, less its own in the clean stack. Places in Å count from the defect's centre, with z across the layers. A size check is what a cell of twice the area, relaxed again, would add to a line's initial-state part, going by the potential at that atom in our DFT code's HSE06. The values don't include it.", "mean_lines_of_the_clean_stack": [{"line": "Ge 2p", "layer": "Ge", "inner_atoms": 65, "of_which_a_hole_counts_in_the_mean": 1, "shift_eV": "the zero", "Ge 2p binding energy from the valence edge of Ge, less that of gaseous GeH₄ from the vacuum, eV": {"HSE06": -7.53, "r²SCAN": -7.45, "PBEsol": -7.22}, "standard_deviation_of_their_initial_state_shifts_in_PBEsol_eV": 0.04, "slope_of_the_layer's_initial_state_shifts_along_z_in_PBEsol_eV_per_nm": -0.03, "part of the line that is screening by the other layers, in the continuum model, eV": 0.02}, {"line": "Ge 2p", "layer": "amorphous GeO₂", "inner_atoms": 11, "of_which_a_hole_counts_in_the_mean": 3, "shift_eV": {"HSE06": 2.38, "r²SCAN": 2.33, "PBEsol": 2.14}, "Ge 2p binding energy from the valence edge of Ge, less that of gaseous GeH₄ from the vacuum, eV": {"HSE06": -5.15, "r²SCAN": -5.12, "PBEsol": -5.09}, "standard_deviation_of_their_initial_state_shifts_in_PBEsol_eV": 0.16, "slope_of_the_layer's_initial_state_shifts_along_z_in_PBEsol_eV_per_nm": -0.06, "part of the line that is screening by the other layers, in the continuum model, eV": -0.22}, {"line": "O 1s", "layer": "amorphous GeO₂", "inner_atoms": 24, "of_which_a_hole_counts_in_the_mean": 3, "shift_eV": "the zero", "O 1s binding energy from the valence edge of Ge, eV": {"HSE06": 531.34, "r²SCAN": 531.52, "PBEsol": 531.73}, "standard_deviation_of_their_initial_state_shifts_in_PBEsol_eV": 0.15, "slope_of_the_layer's_initial_state_shifts_along_z_in_PBEsol_eV_per_nm": -0.06, "part of the line that is screening by the other layers, in the continuum model, eV": -0.24}], "the_same_atoms_in_the_clean_stack": [{"atom": "O105", "place": "4.9 Å into the amorphous GeO₂ from interface 2", "bonds_angstrom": {"H106": 0.961, "Ge107": 1.736}, "bond_angles_degrees": [116], "iao_charge": -0.81, "O 1s shift, eV": {"HSE06": 0.52, "r²SCAN": 0.54, "PBEsol": 0.47}, "parts_of_PBEsol's_shift_eV": {"initial_state": -0.28, "final_state": 0.75}}, {"atom": "Ge107", "place": "4.0 Å into the amorphous GeO₂ from interface 2", "bonds_angstrom": {"O105": 1.736, "O140": 1.739, "O180": 1.743, "O189": 1.745}, "iao_charge": 1.68, "Ge 2p shift, eV": {"HSE06": 2.26, "r²SCAN": 2.21, "PBEsol": 2.03}, "parts_of_PBEsol's_shift_eV": {"initial_state": 0.01, "final_state": 2.02}}], "with_the_defect": [{"charge": "−1", "net_spin_moment_mu_B": 0, "Fermi levels at which our DFT code's HSE06 has it lowest of the charges that stayed at the defect, in eV over the valence edge of Ge where that layer comes nearest, in a gap of 0.67 eV": [0.0, 0.67], "place": "5.1 Å into the amorphous GeO₂ from interface 2", "atoms_with_a_hole": [{"atom": "O105", "which": "0.0 Å from the defect's centre", "place": "5.1 Å into the amorphous GeO₂ from interface 2", "bonds_angstrom": {"Ge107": 1.652}, "iao_charge": -0.94, "O 1s shift, eV": {"HSE06": -4.02, "r²SCAN": -3.86, "PBEsol": -3.7}, "parts_of_PBEsol's_shift_eV": {"initial_state": -3.27, "final_state": -0.43}, "change_eV": {"HSE06": -4.54, "r²SCAN": -4.4, "PBEsol": -4.18}, "parts_of_PBEsol's_change_eV": {"initial_state": -2.99, "final_state": -1.19}, "size_check_eV": 0.02}, {"atom": "Ge107", "which": "1.7 Å from the defect's centre", "place": "4.2 Å into the amorphous GeO₂ from interface 2", "bonds_angstrom": {"O105": 1.652, "O180": 1.795, "O140": 1.802, "O189": 1.807}, "iao_charge": 1.57, "Ge 2p shift, eV": {"HSE06": 0.24, "r²SCAN": 0.26, "PBEsol": 0.16}, "parts_of_PBEsol's_shift_eV": {"initial_state": -1.74, "final_state": 1.9}, "change_eV": {"HSE06": -2.03, "r²SCAN": -1.95, "PBEsol": -1.87}, "parts_of_PBEsol's_change_eV": {"initial_state": -1.75, "final_state": -0.12}, "size_check_eV": 0.0}], "near_atoms_angstrom": {"O105": [0.0, 0.0, 0.0], "Ge107": [-1.22, -0.51, 0.99], "O135": [-0.78, -1.29, -2.47], "O180": [-0.67, -1.25, 2.53], "O140": [-2.43, 0.75, 1.43], "O189": [-2.29, -1.81, 0.34], "O155": [2.53, 0.92, -1.22], "Ge112": [3.06, -0.74, -1.25], "O144": [0.4, 1.31, -3.14], "O139": [2.04, -1.89, -2.07], "Ge115": [-0.9, 0.19, -3.35], "Ge118": [0.47, -2.49, -2.48], "O136": [1.26, 3.42, 0.54], "O151": [1.6, -3.29, 0.73], "O157": [3.53, -1.2, 0.34], "Ge119": [2.02, 1.68, -2.69], "O190": [-1.73, 3.52, 0.43]}, "PBEsol's initial-state changes of the near atoms' lines, with no hole, eV": {"O105 1s": -2.99, "Ge107 2p": -1.75, "O135 1s": -0.49, "O180 1s": -1.04, "O140 1s": -1.03, "O189 1s": -1.05, "O155 1s": -0.51, "Ge112 2p": -0.43, "O144 1s": -0.46, "O139 1s": -0.46, "Ge115 2p": -0.44, "Ge118 2p": -0.42, "O136 1s": -0.51, "O151 1s": -0.39, "O157 1s": -0.38, "Ge119 2p": -0.44, "O190 1s": -0.39}}], "agreement_of_the_functionals_on_the_changes": {"margin": 0.1, "all methods": {"on_each_atom's_sign": {"agree": 2, "disagree": 0}, "on_each_pair's_order": {"agree": 1, "disagree": 0}}, "r²SCAN against HSE06": {"on_each_atom's_sign": {"agree": 2, "disagree": 0}, "on_each_pair's_order": {"agree": 1, "disagree": 0}, "mean_difference": 0.11, "mean_absolute_difference_as_percent_of_the_mean_size": 3.3, "mean_absolute_difference_in_changes_between_atoms_as_percent_of_their_mean_size": 2.4}, "PBEsol against HSE06": {"on_each_atom's_sign": {"agree": 2, "disagree": 0}, "on_each_pair's_order": {"agree": 1, "disagree": 0}, "mean_difference": 0.26, "mean_absolute_difference_as_percent_of_the_mean_size": 7.9, "mean_absolute_difference_in_changes_between_atoms_as_percent_of_their_mean_size": 8.0}}, "median minutes for one hole on 32 CPUs, with each functional starting from the last one's orbitals": {"PBEsol": 7.4, "r²SCAN": 11.4, "HSE06": 70.5}, "run_times": ["single points of the ground state in VASP, in PBEsol, then r²SCAN, then HSE06, 2 runs (192 to 193 atoms): 6,441 to 6,845 s each on 32 vCPUs (AMD EPYC).", "single points with a core hole in VASP, in PBEsol, then r²SCAN, then HSE06, 11 runs (192 to 193 atoms): 4,220 to 19,117 s each on 32 vCPUs (AMD EPYC, Intel Xeon).", "single points in VASP, with no result as it passed its time limit: 43,204 s on 32 vCPUs (AMD EPYC).", "single points with a core hole and no empty bands in VASP, from PBEsol's ground state, in PBEsol, then r²SCAN, then HSE06, 2 runs (193 atoms): 17,667 to 20,409 s each on 32 vCPUs (AMD EPYC).", "single points with a core hole and no empty bands in VASP, from PBEsol's ground state, in PBEsol, 3 runs (193 atoms): 688 to 823 s each on 32 vCPUs (AMD EPYC)."]}